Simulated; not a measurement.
{"formula": "La2NiSi3", "space_group": "Fmmm", "property": "Bader charges", "method": {"name": "r²SCAN, with Bader's analysis of the density", "program": "our DFT code", "known_error": "In our tests on over 100 crystals, our DFT code's and VASP's mean charges of an element differed by 0.01 e in the median, and by about 0.3 e at most, in perchlorates, where our DFT code's match a calculation with all the electrons."}, "notes": ["A Bader charge is not an oxidation state: in a salt it's usually smaller, and in an alloy it also counts how the atoms share the space.", "Our own script averages the atoms' charges, and gives any maximum of the density on a bond between two like atoms of a non-metal or metalloid to those atoms.", "Electrons between the atoms, as in an electride, count as an atom's unless the density has a maximum there."], "values": {"mean_charges_e": {"La": 1.48, "Ni": -0.78, "Si": -0.73}, "mean_basin_volumes_Å3": {"La": 22.3, "Ni": 18.0, "Si": 21.4}}, "structure": {"cell": {"a": 8.128, "b": 8.872, "c": 14.06}, "sites": [["La", "8f", 0.25, 0.25, 0.25], ["La", "8h", 0, 0.2464, 0], ["Ni", "8i", 0, 0, 0.3333], ["Si", "8i", 0, 0, 0.1712], ["Si", "16n", 0.2423, 0, 0.4144]], "relaxed_in": "r²SCAN", "starting_structure": "a calculated one from the Alexandria database"}, "ground_state": {"method": "r²SCAN", "program": "our DFT code", "energy_above_hull_meV_per_atom": 6, "magnetic_order": "none"}, "notes_on_the_results": {"notes": ["The remaining notes are on the crystal's structure and ground state.", "The crystal lies 6 meV per atom above another structure of this formula, one built by analogy with a form of La₂RhSi₃, in space group P6/mmm."]}, "run_times": {"this_property": ["Our DFT code, r²SCAN single point with Bader charges (12 atoms, 360 k-points): 15 s on 16 vCPUs (AMD EPYC)."]}}